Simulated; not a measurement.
{"formula": "C15H17BrO3S", "space_group": "P-1", "property": "Bader charges", "method": {"name": "r²SCAN+rVV10, with Bader's analysis of the density", "program": "our DFT code", "known_error": "In our tests on over 100 crystals, our DFT code's and VASP's mean charges of an element differed by 0.01 e in the median, and by about 0.3 e at most, in perchlorates, where our DFT code's match a calculation with all the electrons."}, "notes": ["Sites are numbered by element in the order of the structure's list, and are given only where an element's atoms differ by 0.05 e or more.", "A Bader charge is not an oxidation state: in a salt it's usually smaller, and in an alloy it also counts how the atoms share the space.", "Our own script averages the atoms' charges, and gives any maximum of the density on a bond between two like atoms of a non-metal or metalloid to those atoms.", "The remaining notes are on the crystal's structure and ground state.", "In a crystal of molecules, the gap in r²SCAN+rVV10 was typically 35 to 45% narrower than by G₀W₀ in our tests."], "structure": {"cell": {"a": 6.221, "b": 8.067, "c": 14.271, "alpha": 98.03, "beta": 97.26, "gamma": 95.71}, "sites": [["C", "2i", 0.0092, 0.2018, 0.4073], ["C", "2i", 0.052, 0.7351, 0.0972], ["C", "2i", 0.0485, 0.0194, 0.3764], ["C", "2i", 0.0741, 0.7136, 0.1964], ["C", "2i", 0.0941, 0.803, 0.9442], ["C", "2i", 0.1099, 0.2839, 0.0951], ["C", "2i", 0.1109, 0.3831, 0.791], ["C", "2i", 0.1512, 0.3527, 0.943], ["C", "2i", 0.1805, 0.8151, 0.0395], ["C", "2i", 0.1873, 0.45, 0.7088], ["C", "2i", 0.2162, 0.3094, 0.4594], ["C", "2i", 0.2377, 0.3649, 0.0379], ["C", "2i", 0.2347, 0.0155, 0.3165], ["C", "2i", 0.3999, 0.3034, 0.3983], ["C", "2i", 0.4437, 0.122, 0.3685], ["H", "2i", 0.0494, 0.7454, 0.6565], ["H", "2i", 0.0564, 0.4318, 0.6488], ["H", "2i", 0.1005, 0.0539, 0.6639], ["H", "2i", 0.0944, 0.9603, 0.4393], ["H", "2i", 0.1203, 0.7947, 0.5475], ["H", "2i", 0.1681, 0.2904, 0.1704], ["H", "2i", 0.186, 0.0581, 0.2479], ["H", "2i", 0.1835, 0.4398, 0.4784], ["H", "2i", 0.2453, 0.5841, 0.7295], ["H", "2i", 0.2688, 0.2633, 0.5263], ["H", "2i", 0.3251, 0.3868, 0.6879], ["H", "2i", 0.3399, 0.8823, 0.0674], ["H", "2i", 0.3561, 0.3618, 0.3346], ["H", "2i", 0.3952, 0.4346, 0.0672], ["H", "2i", 0.4289, 0.8825, 0.6775], ["H", "2i", 0.4507, 0.623, 0.5627], ["H", "2i", 0.5017, 0.0687, 0.4323], ["O", "2i", 0.2477, 0.4247, 0.875], ["O", "2i", 0.3011, 0.7165, 0.364], ["O", "2i", 0.4841, 0.815, 0.233], ["S", "2i", 0.2935, 0.804, 0.2818], ["Br", "2i", 0.2625, 0.913, 0.8631]], "relaxed_in": "r²SCAN+rVV10", "starting_structure": "a measured one from the Crystallography Open Database"}, "values": {"mean_charges_e": {"C": 0.05, "H": 0.04, "O": -1.3, "S": 2.64, "Br": -0.09}, "charges_of_unlike_sites_e": {"C1": 0.02, "C2": 0.01, "C3": 0.01, "C4": -0.19, "C5": -0.11, "C6": 0.01, "C7": 0.5, "C8": 0.44, "C9": 0.04, "C10": 0.0, "C11": 0.03, "C12": 0.03, "C13": -0.12, "C14": 0.03, "C15": 0.01, "H1": -0.01, "H2": 0.08, "H3": 0.03, "H4": 0.02, "H5": 0.01, "H6": 0.06, "H7": 0.04, "H8": 0.0, "H9": 0.05, "H10": 0.0, "H11": 0.09, "H12": 0.11, "H13": -0.01, "H14": 0.11, "H15": 0.03, "H16": 0.02, "H17": 0.01, "O1": -1.15, "O2": -1.38, "O3": -1.38}, "mean_basin_volumes_Å3": {"C": 9.4, "H": 6.6, "O": 17.0, "S": 6.8, "Br": 35.2}}, "ground_state": {"method": "r²SCAN+rVV10", "program": "our DFT code", "energy_above_hull_meV_per_atom": 179, "magnetic_order": "none"}, "run_times": {"this_property": ["Our DFT code, r²SCAN+rVV10 single point with Bader charges (74 atoms, 60 k-points): 39 s on 16 vCPUs (AMD EPYC)."]}}